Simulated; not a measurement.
{"formula": "Mn2Al4Si5O18", "space_group": "Cccm", "property": "band gap", "method": {"name": "HSE06, without phonons or spin–orbit coupling", "program": "dft", "known_error": "We have no test on such salts of divalent manganese, and in our tests on ten ionic halides without moments, to which it gave 4 to 6 eV, HSE06 was 1.1 to 2.6 eV narrower than the measured band gap."}, "notes": ["Excitations within a partly filled d shell can absorb light far below this gap.", "Coordinates of k are in the reciprocal axes of the conventional cell.", "The remaining notes are on the crystal's structure and ground state.", "r²SCAN+U can choose the wrong magnetic order, or give one to a crystal that really has none."], "caution": "The crystal's structure or ground state is in some doubt; see the notes after the results.", "structure": {"cell": {"a": 9.895, "b": 17.45, "c": 9.308}, "sites": [["Mn", "8h", 0, 0.1628, 0.25], ["Al", "8k", 0.25, 0.25, 0.25], ["Al", "8l", 0.1941, 0.9523, 0], ["Si", "4a", 0, 0, 0.25], ["Si", "8l", 0.0815, 0.6884, 0], ["Si", "8l", 0.2314, 0.365, 0], ["O", "8l", 0.0744, 0.3385, 0], ["O", "8l", 0.1864, 0.6192, 0], ["O", "8l", 0.2482, 0.455, 0], ["O", "16m", 0.0862, 0.0594, 0.3491], ["O", "16m", 0.106, 0.2574, 0.3586], ["O", "16m", 0.1973, 0.1736, 0.1417]], "relaxed_in": "r²SCAN+U (U = 1.7 eV on Mn)", "starting_structure": "a measured one from the Crystallography Open Database"}, "values": {"band_gap_eV": 5.3, "gap_type": "indirect, but nearly direct", "valence_top_at": "zone-boundary point k = (0, 1, 0.5)", "conduction_bottom_at": "Γ", "least_direct_gap_eV": 5.32, "least_direct_gap_at": "Γ", "sizes_of_the_largest_moments_within_atomic_spheres_μB": {"Mn": 4.32}}, "ground_state": {"method": "r²SCAN+U", "program": "dft", "energy_above_hull_meV_per_atom": 11, "band_gap_eV": 4.28, "magnetic_order": "antiferromagnetic", "kind_of_order_is_decided_in_this_method": false}, "notes_on_the_results": {"notes": ["The remaining notes are on the crystal's structure and ground state.", "Its volume ends 5% larger than in the measured structure from which it began, which is beyond the usual error.", "The magnetic order is undecided, since the lowest states are too close to rank with confidence.", "The gap depends on the order: in r²SCAN+U and on the same k-points, another state, with a net moment of 5.0 μB per formula unit, has a gap that is 0.11 eV narrower."]}, "run_times": {"this_property": ["HSE06 single point with band energies (58 atoms, 8 k-points, bands at 2 k-points, spin-polarised): 93 s on 32 vCPUs (AMD EPYC)."]}}